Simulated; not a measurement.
{"formula": "CaSi2B2O8", "space_group": "Pnma", "property": "the electronic and static permittivities, Born charges and optical vibrations at Γ", "method": {"name": "the dielectric response, starting from the crystal as relaxed in HSEsol", "program": "our DFT code", "run_in": "HSEsol", "as_run": ["Our DFT code calculated the response to a field and the vibrations at Γ by perturbation theory in HSEsol, for the relaxed crystal. The force constants come from a coarser k-mesh than usual, and are corrected by the change that r²SCAN shows between the two."], "by_quantity": ["birefringence: HSEsol, of the electrons alone, at long wavelengths; in size", "refractive index: HSEsol, of the electrons alone, at long wavelengths"], "in_general": "Perturbation theory gives the electronic permittivity and, except in most magnets, the Born charges. Where it can't take the ground state's functional, another stands in. Harmonic vibrations give the ions' part. Against measurements, r²SCAN's electronic permittivity was typically 5% off (HSE06's 2%), at worst 31% high or 66% low, and the top frequency 3%. Across 120 crystals, r²SCAN's static permittivity was typically 4% off below 20, and 21% above. Our DFT code gives the electrons' response and force constants. A repeat uses VASP. Our own scripts take slopes where runs give only forces or Berry phases, impose symmetry and sum rules, find the modes, and apply Gonze and Lee's formulas."}, "notes": ["Our DFT code calculated the response to a field and the vibrations at Γ by perturbation theory in HSEsol, for the relaxed crystal. The force constants come from a coarser k-mesh than usual, and are corrected by the change that r²SCAN shows between the two."], "structure": {"cell": {"a": 7.998, "b": 7.687, "c": 8.718}, "sites": [["Ca", "4c", 0.1148, 0.25, 0.0764], ["Si", "8d", 0.0528, 0.0552, 0.6923], ["B", "8d", 0.2421, 0.0794, 0.4193], ["O", "4c", 0.3172, 0.25, 0.4292], ["O", "4c", 0.4858, 0.25, 0.8369], ["O", "8d", 0.1016, 0.079, 0.3135], ["O", "8d", 0.1262, 0.0423, 0.8651], ["O", "8d", 0.193, 0.0028, 0.5675]], "relaxed_in": "HSEsol", "starting_structure": "a measured one from the Crystallography Open Database"}, "values": {"electronic_permittivity": 2.65, "static_permittivity": 6.9, "refractive_index": 1.629, "birefringence": 0.005, "lowest_optical_vibration_at_Γ_in_cm⁻¹": 102, "highest_vibration_at_Γ_without_the_longitudinal_shift_in_cm⁻¹": 1206, "highest_vibration_at_Γ_with_the_longitudinal_shift_in_cm⁻¹": 1243}, "notes_on_the_results": {"notes": ["Electronic permittivity ε∞, with the ions held: 2.64 along a, 2.65 along b and 2.66 along c, with a mean of 2.65. Well below the gap and above the vibrations, the mean gives a refractive index of 1.629, and the birefringence is 0.005.", "Born charges in e, as means over directions, with their range over an element's sites: Ca +2.48, Si +3.25, B +2.53, O −1.77 to −1.71.", "Static permittivity, with the ions free and the cell held: 6.75 along a, 7.21 along b and 6.72 along c, with a mean of 6.89. Of the 4.24 that the ions add to the mean, 0.68 comes from the vibration at 194 cm⁻¹ (kinetic energy 77% Ca and 14% O), 0.46 from that at 202 cm⁻¹ (71% Ca and 23% O) and 0.39 from that at 210 cm⁻¹ (78% Ca and 17% O). The lowest vibration that adds 0.1 or more is at 102 cm⁻¹ (72% O and 16% Si), and adds 0.20. The polar vibrations' mean frequency, weighted by what each adds and taken over inverse squares, is 230 cm⁻¹.", "Optical vibrations at Γ, without the longitudinal shift, run from 102 to 1206 cm⁻¹, and number 153. The lowest one's kinetic energy is 72% O and 16% Si, and the highest one's 49% O and 44% B. With the field that a long polar wave brings, the highest frequency in any direction is 1243 cm⁻¹, and that vibration's kinetic energy is 56% O, 23% B and 20% Si."]}, "run_times": {"this_calculation": ["Our DFT code, HSEsol DFPT Γ-point phonons with their ground state (52 atoms, 8 k-points): 46 min on 32 vCPUs (Intel Xeon).", "Our DFT code, r²SCAN DFPT Γ-point phonons with their ground state, 2 runs (52 atoms): 99 s (8 k-points) and 1.8 min (3×3×3 k-mesh) on 16 vCPUs (AMD EPYC).", "Our DFT code, HSEsol single point (52 atoms, 4 k-points): 55 s on 16 vCPUs (AMD EPYC).", "Our DFT code, HSEsol DFPT permittivity and Born charges with their ground state (52 atoms, 4 k-points): 6.9 min on 16 vCPUs (AMD EPYC).", "Together these used 27 vCPU-hours."]}}